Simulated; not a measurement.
{"what": "One Kr atom of 25 eV hits a monolayer of MoS₂, along the normal, as an ion from a plasma would", "aimed_at": "a point 0.1 Å from the highest Mo atom", "series": "Other records change one of the energy, the projectile, the angle, the aim and the surface.", "method": "Born–Oppenheimer dynamics on r²SCAN forces from plane-wave PAW DFT in VASP, at a cutoff of 400 eV, with the PAW files S_GW, Mo_sv_GW and Kr_GW, the Γ point, Gaussian smearing of 0.08 eV and no dipole correction. Our script moved the atoms by velocity Verlet, with a varying time step. The slab was relaxed in r²SCAN, to forces of 0.01 eV/Å, and starts at rest, with no thermal or zero-point motion. The Kr arrives as a neutral atom with 25 eV far from the surface, and stands for an ion that has been neutralised on its way in. Atoms over 7.1 Å to the side of the first contact have a weak friction, which takes up what would have spread sideways, unless the projectile has touched them or they're off their sites. Spin-polarised states are tried as atoms come loose. They're also tried every 70 steps while a bond is broken. Up to 32 more trials come every four steps while a recoil of B, C, N, O, S, Se, Mo or W that has been torn from its bonds has no moment, or has come back with a high spin (when a lower one is tried), and up to 20 of them every ten steps while a bond is broken and there's no spin. A torn recoil counts as loose. If a trial's state is lower, and the atom or group that gains the moment is loose, that gets the difference back as motion, having been pulled back by too high a state. Otherwise the difference is lost. Whatever comes clear of the slab is taken out of the cell, and its energy is corrected for the rest of its way by calculating it and the slab apart. The run ends 60 fs after the last atom had 1 eV or was on its way out, or at a limit of time or steps. It goes on for up to 510 fs after the hardest collision while a halogen, or a projectile heavier than He, is driven in and most of the energy is potential, since it may then rebound. This one first stopped at 305 fs, and was continued in case a displaced atom had been slow only at its turning point. If a bond has changed, or the slab has gained or lost an atom, it's then relaxed with its back held, which is a sudden quench. Any fall to another spin state that VASP made by itself, between trials, counts in the total's error.", "surface": "The sheet has the bulk crystal's lattice, and hangs free. For this impact it was repeated sideways, to 2.25 times the area. The cell is Mo₃₆S₇₂, over 314 Å², and 3.1 Å thick.", "known_errors": "This is one trajectory, and no yield or mean. The first collision changes smoothly with the aim and the energy, but what leaves and what damage stays can change wholly with a shift of a few tenths of an Å, as a real surface's vibrations would bring. The surface is undamaged, where one under a plasma is soon disordered. The electrons stay in their ground state, so an ion's neutralisation energy and any heating of the electrons are left out. Along the part of its path that lies no more than 1 Å outside the slab, Lindhard and Scharff's formula puts the projectile's loss to them at 0.4 eV (2% of its energy), which is only a rough guide for so slow an atom. The usual cells' sizes and frictions were tested with the learned potential NEP89 and a ZBL repulsion, on 780 impacts of Ar at 25 to 75 eV on 13 surfaces, against cells of about 800 to 1,500 atoms, which for the amorphous ones were wider but no deeper. The projectile's fate was the same in 97%, and the energy that it kept differed by a mean 0.4% of the impact's. Where either cell lost an atom off its top, both lost as many in about 70%. The counts of broken bonds differed by 28% of their mean. The sheet has no substrate, which would stiffen it, and could catch or send back what passes through. This sort of impact hasn't been checked against measurements.", "doubts": ["Some of these results are doubtful; see the notes after them."], "depths": "Depths count down from the host's top, which is the highest atom of its own elements in the slab at rest, outside any loose molecule, and are negative above that. Bonds are judged by distance.", "first_atoms_near_the_line_of_flight_in_r²SCAN": [{"atom": "S", "depth_Å": 0.0, "off_the_line_by_Å": 1.77, "bonded_to": "3 Mo", "its_shortest_bond_Å": 2.4, "Bader_charge_e": -0.65}, {"atom": "S", "depth_Å": 0.0, "off_the_line_by_Å": 1.8, "bonded_to": "3 Mo", "its_shortest_bond_Å": 2.4, "Bader_charge_e": -0.65}, {"atom": "S", "depth_Å": 0.0, "off_the_line_by_Å": 1.93, "bonded_to": "3 Mo", "its_shortest_bond_Å": 2.4, "Bader_charge_e": -0.65}, {"atom": "Mo", "depth_Å": 1.56, "off_the_line_by_Å": 0.1, "bonded_to": "6 S", "its_shortest_bond_Å": 2.4, "Bader_charge_e": 1.29}], "outcome_in_r²SCAN": "The Kr is reflected, and keeps 3.20 eV (12.8% of its energy). Nothing else leaves within 701 fs. No bond is left broken or new.", "the_trajectory_in_r²SCAN": {"fs": 701, "steps": 184, "the_projectile's_greatest_depth_Å": -0.24, "its_closest_approaches_Å": {"Mo": 2.05, "S": 2.2}, "falls_to_a_lower_electronic_state": ["0.26 eV at 68 fs"], "what_came_clear": [{"what": "Kr", "through": "the top", "clear_after_fs": 245, "kinetic_energy_far_away_eV": 3.2, "degrees_from_the_normal": 1, "turned_by_degrees": 179, "cost_of_the_rest_of_its_way_when_taken_out_eV": -0.03}], "greatest_kinetic_energy_of_one_of_the_slab's_atoms_eV": {"S": {"in_the_trajectory": 3.33, "from_a_head-on_collision_of_two_free_atoms": 20.01}, "Mo": {"in_the_trajectory": 3.28, "from_a_head-on_collision_of_two_free_atoms": 24.89}}, "where_the_energy_is_at_the_end_eV": {"the_motion_of_all_that_left": 3.2, "the_motion_of_all_that_stayed": 8.24, "potential_energy": 8.53, "taken_up_by_friction": 4.55, "lost_in_changes_of_electronic_state": 0.29, "lost_by_the_total's_error": 0.19}, "some_steps": {"columns": ["fs", "the projectile's depth, Å", "its kinetic energy, eV", "its nearest atom, Å", "the slab's kinetic energy, eV", "the potential energy, eV"], "rows": [[1.3, -3.4, 25.02, "S 3.83", 0.0, -0.02], [9.8, -2.75, 24.84, "S 3.27", 0.0, 0.16], [18.5, -2.1, 23.6, "S 2.76", 0.02, 1.39], [27.6, -1.46, 18.87, "S 2.35", 0.39, 5.77], [38.7, -0.83, 9.37, "S 2.20", 3.06, 12.64], [56.1, -0.29, 0.9, "Mo 2.05", 6.55, 17.66], [76.7, -0.31, 0.35, "Mo 2.53", 9.23, 15.2], [119.1, -0.78, 0.75, "S 2.78", 5.39, 18.66], [157.3, -1.36, 1.54, "S 2.79", 8.58, 14.55], [186.2, -1.98, 2.47, "S 3.07", 9.05, 13.05], [211.4, -2.62, 3.09, "S 3.33", 6.16, 15.25], [236.9, -3.31, 3.17, "S 4.05", 7.98, 13.17], [279.3, null, null, null, 4.85, 15.91], [661.3, null, null, null, 7.85, 9.25]]}}, "the_hardest_collision": {"about": "The step with the greatest force on the projectile, before anything had left. Its potential energy counts from the slab at rest and the projectile far away, and is a single point in each method on r²SCAN's structures.", "fs": 56.1, "depth_Å": -0.29, "nearest_atom": "Mo", "distance_Å": 2.05, "r²SCAN_force_eV_per_Å": 18.0, "the_projectile's_kinetic_energy_eV": 0.9, "potential_energy_eV": {"r²SCAN": 17.66, "r²SCAN+rVV10": 17.42, "PBEsol": 16.06, "RPBE": 18.05}, "the_methods'_spread": "1.99 eV, which is 8% of the impact's energy"}, "starting_structure": {"about": "36 atoms at and beneath the first contact, relaxed in r²SCAN. All places are in Cartesian Å, with x and y from the aim, and z from the host's top. The line of flight crosses x = y = 0 at z = -1.56.", "cell": [[-19.039, 0.0, 0.0], [-9.52, -16.488, 0.0], [0.0, 0.0, 17.1]], "r²SCAN_gap_on_these_k-points_eV": 1.78, "atoms": ["S 1.49 -0.95 0.00", "S -0.09 1.80 0.00", "S -1.68 -0.95 0.00", "S 3.08 1.80 0.00", "S -0.09 -3.70 0.00", "S -3.27 1.80 0.00", "S 4.66 -0.95 0.00", "S 1.49 4.55 0.00", "S 3.08 -3.70 0.00", "S -1.68 4.55 0.00", "S -3.27 -3.70 0.00", "S -4.85 -0.95 0.00", "Mo -0.09 -0.03 -1.56", "Mo 3.08 -0.03 -1.56", "Mo 1.49 2.71 -1.56", "Mo 1.49 -2.78 -1.56", "Mo -1.68 2.71 -1.56", "Mo -1.68 -2.78 -1.56", "Mo -3.27 -0.03 -1.56", "Mo 4.66 2.71 -1.56", "Mo 4.66 -2.78 -1.56", "Mo -0.09 5.46 -1.56", "Mo -0.09 -5.53 -1.56", "Mo -4.85 2.71 -1.56", "S 1.49 -0.95 -3.11", "S -0.09 1.80 -3.11", "S -1.68 -0.95 -3.11", "S 3.08 1.80 -3.11", "S -0.09 -3.70 -3.11", "S -3.27 1.80 -3.11", "S 4.66 -0.95 -3.11", "S 1.49 4.55 -3.11", "S 3.08 -3.70 -3.11", "S -1.68 4.55 -3.11", "S -3.27 -3.70 -3.11", "S -4.85 -0.95 -3.11"]}, "notes_on_the_results": {"doubts": ["The run reached its limit of time at 701 fs, while an atom was still fast or loose or might rebound, so more might yet have happened."]}, "run_times": ["r²SCAN relaxation in VASP (108 atoms): 1,553 s on 32 vCPUs (AMD EPYC).", "single points of a free atom or molecule in VASP, in several spin states (r²SCAN) (1 atoms): 33 s on 16 vCPUs (AMD EPYC).", "a leg of a r²SCAN trajectory in VASP, 9 runs (109 atoms): 1,811 to 8,587 s each on 32 vCPUs (AMD EPYC, Intel Xeon).", "single points in VASP (r²SCAN, r²SCAN+rVV10, PBEsol, RPBE), 2 runs (108 to 109 atoms): 728 to 1,070 s each on 32 vCPUs (AMD EPYC, Intel Xeon).", "single points of a free atom or molecule in VASP, in several spin states (r²SCAN, r²SCAN+rVV10, PBEsol, RPBE) (1 atoms): 46 s on 16 vCPUs (AMD EPYC).", "r²SCAN single point in VASP, with Bader's charges by critic2 (108 atoms): 309 s on 32 vCPUs (AMD EPYC)."]}